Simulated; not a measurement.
{"formula": "Y4BCl5", "space_group": "C2/m", "property": "orbital make-up of the electronic states", "method": {"name": "r²SCAN+rVV10, with Löwdin's projections of the states", "program": "our DFT code", "known_error": "In our tests on 61 crystals, our DFT code and VASP agreed within 0.05 eV on a centre and 1 point on a share nine times in ten, but another choice of orbitals often changes a share by 10 to 60% of itself, and typically moves a centre by 0.1 eV, or by 0.3 for an early metal's d and 0.7 for a metal's p."}, "notes": ["Our DFT code projects the states on free atoms' orbitals, made orthogonal by Löwdin's method, and our own script averages over energy, so counts and shares are approximate.", "A shell's centre is the mean energy of the middle 80% of its filled states, over all its element's atoms, and its marks are the means around their 10% and 90% points. Its count includes its share of the bonds, so a formally empty shell has one too.", "Energies are from the Fermi level, and states are counted down to −17 eV. A shell may have gaps between its marks, so its centre is a mean and needn't be a level. Weight in a distant band can pull a mark far out, and the centre too.", "Densities of states are of both spins, and are converged to about 5%, except beside narrow peaks and in dips. Those at the Fermi level are averaged over about 0.1 eV, so beside a steep edge they take in its tail.", "The rest of the states lies in shells that aren't named, such as most elements' outer s, or in no orbital, as between the atoms. Most metals' empty p shells aren't projected on, so their neighbours' counts and shares take in part of that weight.", "The d shell of Y is wide enough to take in part of the neighbours' states, so its weight in the filled states and at the Fermi level can be too high."], "structure": {"cell": {"a": 16.946, "b": 3.802, "c": 7.719, "beta": 104.39}, "sites": [["Y", "4i", 0.1505, 0, 0.0861], ["Y", "4i", 0.5007, 0, 0.221], ["B", "2a", 0, 0, 0], ["Cl", "2c", 0, 0, 0.5], ["Cl", "4i", 0.3284, 0, 0.1618], ["Cl", "4i", 0.3305, 0, 0.6555]], "relaxed_in": "r²SCAN+rVV10", "starting_structure": "a calculated one from the Open Quantum Materials Database"}, "values": {"filled_shells": {"Y 4d": {"electrons_per_atom": 1.8, "centre_eV": -3.08, "lower_mark_eV": -7.0, "upper_mark_eV": -0.2}, "B 2p": {"electrons_per_atom": 2.6, "centre_eV": -1.63, "lower_mark_eV": -2.1, "upper_mark_eV": -1.2}, "Cl 3p": {"electrons_per_atom": 5.4, "centre_eV": -6.41, "lower_mark_eV": -7.4, "upper_mark_eV": -5.6}}, "states_at_the_fermi_level_per_eV_per_atom": 0.35, "mean_states_per_eV_per_atom_in_ranges_from_the_fermi_level": {"−1.5 to 0 eV": 0.25, "−0.3 to 0 eV": 0.35, "0 to 0.3 eV": 0.37, "0 to 1.5 eV": 0.3}, "shares_at_the_fermi_level_percent": {"Y 4d": 89, "Cl 3p": 5, "B 2p": 2, "the rest": 4}, "states_at_the_fermi_level_per_eV_per_atom_of_its_element": {"Y 4d": 0.77, "B 2p": 0.085, "Cl 3p": 0.036}}, "ground_state": {"method": "r²SCAN+rVV10", "program": "our DFT code", "energy_above_hull_meV_per_atom": 10, "magnetic_order": "none"}, "notes_on_the_results": {"notes": ["Within 1.5 eV of the Fermi level the density of states, per eV and atom and averaged over about 0.1 eV, is highest (0.69) at the lower end of that range. Within 1.5 eV of the Fermi level it is lowest (0.063) at −0.80 eV."]}, "run_times": {"this_property": ["Our DFT code, r²SCAN+rVV10 single point with density of states (10 atoms, 500 k-points, 2,916-point k-mesh for the density of states): 1.9 min on 16 vCPUs (Intel Xeon)."]}}